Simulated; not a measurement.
{"subject": "AlSb with Te on 6.25% of the Sb sites (1.1×10²¹ cm⁻³)", "series": ["Dopants on 6.25% of the Sb sites of AlSb (1.1×10²¹ cm⁻³)", "Te on Sb in AlSb"], "host": {"name": "AlSb", "space_group": "F-43m", "conventional_vectors_ang": {"a": [6.158, 0.0, 0.0], "b": [0.0, 0.0, 6.158], "c": [0.0, -6.158, 0.0]}, "about": "Its lattice was relaxed beforehand in our DFT code, with r²SCAN+rVV10.", "conduction_edge_at": "0.88 of the way from Γ to X", "valence_edge_at": "Γ"}, "cell": {"about": "One neutral dopant in a periodic cell with the undoped lattice, so the dopants form an ordered array, all of them substitutional, with no pairs, clusters or compensating defects. It doesn't show whether so much can be dissolved, or how much of it would be active in a real sample. In particular, one neutral dopant can't form a negative DX centre by taking another's electron.", "formula": "Al16Sb15Te", "nearest_dopants_apart_ang": 10.7, "vectors_ang": [[-6.158, 6.158, 6.158], [6.158, -6.158, 6.158], [6.158, 6.158, -6.158]]}, "structure": {"method": "r²SCAN in VASP 6.6.1 (our patched build), on a k-mesh of 3×3×3, through Γ, with our own optimiser. PBEsol first relaxed 6 starts with no symmetry in a cell of 64 atoms: the dopant on its site, with its neighbours moved out or in, with a bond broken in either of two ways, and shaken. r²SCAN then relaxed the lowest few there, each with the symmetry that it nearly had, and the best once more with no symmetry and a bond stretched. The lowest, and up to three others that might be lower at this concentration, were then relaxed in this cell. A form with less symmetry is taken only if it's lower by about 0.03 eV. In r²SCAN, a dopant whose valence differs from the replaced atom's began with a moment, and unless one is given lost it, or was lower without it. A hybrid's own relaxation, which wasn't run, might trap a carrier that this leaves free.", "site": "Sb site, beside 4 Al", "point_group": "-43m", "keeps_the_site's_symmetry": true, "dopant's_move_ang": 0.0, "bonds_ang": ["Al 2.751", "Al 2.751", "Al 2.751", "Al 2.751"], "the_replaced_atom's_bonds_ang": ["Al 2.667", "Al 2.667", "Al 2.667", "Al 2.667"], "atoms_near_the_dopant_ang": ["Te 0.000 0.000 0.000", "Al -1.588 1.588 1.588", "Al -1.588 -1.589 -1.589", "Al 1.589 1.589 -1.589", "Al 1.589 -1.589 1.589"]}, "lattice_strain": {"method": "r²SCAN in VASP 6.6.1 (our patched build): the doped cell's stress, less the undoped cell's and corrected for the plane waves' cutoff and the forces left on its atoms, over the host's stiffness. This is the strain that would free the cell, to first order, averaged over the dopant's orientations. It includes the free carriers' own effect. The bands below are at the undoped lattice, and the gap's further change is the undoped host's under this strain, in r²SCAN.", "known_error": "Against measured lattices, for 17 dopants in Si, Ge, diamond, GaAs, GaSb and two oxides, the median error in the strain over the dopants' density was 0.25 Å³, or 9%, with every sign right, which passed our check. In those oxides, Nb's in SrTiO₃ was 1% too large, and Sn's in In₂O₃ 37% too small. It has no layered host. ", "mean_linear_strain_percent": 0.004, "linear_strain_over_the_dopants'_density_ang3": 0.04, "gap's_further_change_eV": 0.0}, "bands": {"method": "Each method is a self-consistent run in VASP 6.6.1 (our patched build) on the structure above, with a Gaussian smearing of 0.08 eV and no spin–orbit coupling. Our own script unfolds its orbitals by projecting them on the host's Bloch states. A doped cell's band edge is where most of the weight of the host's edge state has gone, so the dopant's own states may lie in the gap beyond it. Where the dopant splits degenerate states, an edge or valley is the mean of those that fold onto one k-point of the cell. Changes are from the same cell with no dopant, and an edge's own shift is against the mean potential at the cores of the host's atoms beyond the dopant's neighbours. A share on an atom is that of the weight within all the atoms' spheres. Carriers count as free where over half of their orbital (or 35%, if that gives a whole number of them) lies on the host's few states nearest the edge, or nearly all on its nearest dozen, and the edge itself holds some. Two filled orbitals that share one such state evenly count as one. The plane waves reach 330 eV, with the PAW files Al_GW, Sb_GW and Te_GW. The undoped host's Fermi surface for that many carriers comes from fine k-meshes of its primitive cell, in the same method, at 0 K, and gives the rigid bands' values. The unfolded band's shift and slope at 4 pairs of k-points then give the values with the dopant, and those with the same carriers in a uniform background in its place. Those points lie away from the array's Bragg planes, on HSE06's surface for the nearest of 0.5, 1, 2 or 3 carriers in the cell. An ordered array also slows an orbital just by mixing in the host's states that it folds nearby, as a random alloy wouldn't. So the slope is divided by that which the same mixture of up to 14 of the nearest would have in the rigid bands. The Fermi level and the edges keep the array's repulsion between those states, except among nearly level ones, whose mean is taken. The optical mass is ne²/ε₀ωp², with ωp unscreened, so a measured plasma edge lies lower by about √ε∞. It has no enhancement by phonons. None of these functionals has the carriers' dynamical screening, which narrows a real doped crystal's gap, and only the hybrid has part of their exchange. The array folds host states near the conduction edge onto each other, and the dopant's self-consistent potential mixes them. The scattering potential is the root-mean-square matrix element between those that first become nearly level, about 0.02 eV from the edge and 1.02 Å⁻¹ apart, times the cell's volume. Where a second band is nearly level at the same wavevector, the mean includes the element with it too, which may be zero by symmetry. In the Born approximation the rate of scattering between them goes as its square. It isn't a mobility, and says nothing of scattering between other states. It's left out where the dopant mixes them strongly with further levels.", "known_error": "The masses missed our check against measured plasma energies: for 10 pairs of host and dopant, HSE06's median error was 32%, and the meta-GGAs' 19 to 34%. In HSE06, Mo in In₂O₃ got no mass, and counts as a miss. P in Ge was within 1%, Sn in In₂O₃ about 10% too light, C in GaAs 45% too heavy, and Nb in SrTiO₃ 65% too light. Two labs' masses for Al in ZnO themselves differ by a factor of 1.8. The rise of the absorption edge, or of the Fermi level over the valence edge, missed our check: for 10 donors in oxides and GaN, HSE06's was always above the measured one, by a median of 0.24 eV, or 82%, and the meta-GGAs' by 0.23 to 0.29 eV. It had the right order in 39 of the 41 pairs of one lab's samples that differ by over 0.05 eV. The gap's narrowing by carriers missed our check: for Si in β-Ga₂O₃ and Zn in GaAs, HSE06 gave only about 12% of that inferred from measurements, and the meta-GGAs about 5%. In our tests on F in ZnO and Al in Si, a cutoff of 620 eV with finer grids moved the meta-GGAs' change of gap, Fermi level and mass by at most 1%. For Al in 54 atoms of Si, a finer k-mesh moved HSE06's by 3%, 1% and under 1%. The array's shape matters. For 147 dopants in two shapes of cell, scaled to one concentration, r²SCAN's change of gap differed by a median of 0.012 eV (28% of it), and for one in ten by over 0.04 eV, or more than its own size. Between two shapes of cell, for 120 donors and acceptors in r²SCAN, the dopant's effect on the Fermi level differed by a median of 0.006 eV (2% of its depth), and for one in ten by over 0.04 eV (9%). Its effect on the mass differed by under 4% of the mass for nine in ten. ", "HSE06, a screened hybrid": {"k_mesh": "2×2×2, shifted off Γ", "spin": "It was run without spin.", "outcome": "Each dopant gives 1 free electron to the host's conduction band, or 1.1×10²¹ cm⁻³.", "undoped_gap_eV": 1.738, "gap_change_eV": -0.008, "conduction_edge": {"shift_eV": -0.113, "weight_kept_percent": 91, "on_the_dopant_percent": 6.5, "split_between": [{"shift_eV": -0.113, "weight_percent": 91}, {"shift_eV": 0.144, "weight_percent": 8}]}, "valence_edge": {"shift_eV": -0.105, "weight_kept_percent": 97, "on_the_dopant_percent": 2.7}, "next_valleys": [{"band": "conduction", "at": "L", "from_the_edge_when_undoped_eV": 0.191, "change_eV": -0.003}, {"band": "conduction", "at": "Γ", "from_the_edge_when_undoped_eV": 0.524, "change_eV": -0.069}], "free_electrons": {"with_the_dopant": {"fermi_level_above_the_conduction_edge_eV": 0.274, "fermi_level_above_the_valence_edge_eV": 2.003, "optical_mass_in_electron_masses": 0.387, "unscreened_plasma_energy_eV": 1.95}, "undoped_in_a_uniform_background": {"gap_change_eV": -0.046, "fermi_level_above_the_conduction_edge_eV": 0.287, "optical_mass_in_electron_masses": 0.379, "unscreened_plasma_energy_eV": 1.97}, "undoped_with_rigid_bands": {"fermi_level_above_the_conduction_edge_eV": 0.273, "optical_mass_in_electron_masses": 0.384, "unscreened_plasma_energy_eV": 1.96, "states_at_the_fermi_level_per_eV_cm3": 7.5e+21}}, "band_at_the_fermi_surface": {"slope_over_the_undoped_band's": 0.99, "at_each_pair_of_k_points": [0.96, 1.0, 1.0, 1.0], "with_only_the_seven_nearest_put_down_to_the_array": 0.99, "with_the_array's_own_slowing": 0.98, "weight_kept_percent": 95, "on_the_dopant_percent": 5.6, "mostly_in_its_shell": "s", "on_the_replaced_atom_when_undoped_percent": 3.4}, "scattering_potential_for_electrons_eV_ang3": 53.0}, "r²SCAN, a meta-GGA": {"k_mesh": "6×6×6, shifted off Γ", "spin": "It was run without spin.", "outcome": "Each dopant gives 1 free electron to the host's conduction band, or 1.1×10²¹ cm⁻³.", "undoped_gap_eV": 1.469, "gap_change_eV": 0.017, "conduction_edge": {"shift_eV": -0.088, "weight_kept_percent": 91, "on_the_dopant_percent": 6.4, "split_between": [{"shift_eV": -0.088, "weight_percent": 91}, {"shift_eV": 0.16, "weight_percent": 8}]}, "valence_edge": {"shift_eV": -0.106, "weight_kept_percent": 97, "on_the_dopant_percent": 2.7}, "next_valleys": [{"band": "conduction", "at": "L", "from_the_edge_when_undoped_eV": 0.229, "change_eV": -0.025}, {"band": "conduction", "at": "Γ", "from_the_edge_when_undoped_eV": 0.626, "change_eV": -0.099}], "free_electrons": {"with_the_dopant": {"fermi_level_above_the_conduction_edge_eV": 0.261, "fermi_level_above_the_valence_edge_eV": 1.747, "optical_mass_in_electron_masses": 0.42, "unscreened_plasma_energy_eV": 1.88}, "undoped_in_a_uniform_background": {"gap_change_eV": -0.016, "fermi_level_above_the_conduction_edge_eV": 0.276, "optical_mass_in_electron_masses": 0.41, "unscreened_plasma_energy_eV": 1.9}, "undoped_with_rigid_bands": {"fermi_level_above_the_conduction_edge_eV": 0.271, "optical_mass_in_electron_masses": 0.411, "unscreened_plasma_energy_eV": 1.89, "states_at_the_fermi_level_per_eV_cm3": 7.4e+21}, "rigid_bands'_change_with_spin_orbit_coupling": {"fermi_level's_depth_eV": -0.001, "optical_mass_percent": 1}}, "band_at_the_fermi_surface": {"slope_over_the_undoped_band's": 0.98, "at_each_pair_of_k_points": [0.95, 0.99, 0.99, 0.99], "with_only_the_seven_nearest_put_down_to_the_array": 0.98, "with_the_array's_own_slowing": 0.97, "weight_kept_percent": 94, "on_the_dopant_percent": 5.8, "mostly_in_its_shell": "s", "on_the_replaced_atom_when_undoped_percent": 3.4}, "scattering_potential_for_electrons_eV_ang3": 49.0}, "TASK, a meta-GGA made for band gaps": {"k_mesh": "6×6×6, shifted off Γ", "spin": "It was run without spin.", "outcome": "Each dopant gives 1 free electron to the host's conduction band, or 1.1×10²¹ cm⁻³.", "undoped_gap_eV": 2.083, "gap_change_eV": -0.035, "conduction_edge": {"shift_eV": -0.144, "weight_kept_percent": 86, "on_the_dopant_percent": 6.7, "split_between": [{"shift_eV": -0.144, "weight_percent": 85}, {"shift_eV": 0.105, "weight_percent": 13}]}, "valence_edge": {"shift_eV": -0.11, "weight_kept_percent": 97, "on_the_dopant_percent": 2.5}, "next_valleys": [{"band": "conduction", "at": "L", "from_the_edge_when_undoped_eV": 0.373, "change_eV": -0.006}, {"band": "conduction", "at": "Γ", "from_the_edge_when_undoped_eV": 0.956, "change_eV": -0.116}], "free_electrons": {"with_the_dopant": {"fermi_level_above_the_conduction_edge_eV": 0.297, "fermi_level_above_the_valence_edge_eV": 2.345, "optical_mass_in_electron_masses": 0.429, "unscreened_plasma_energy_eV": 1.85}, "undoped_in_a_uniform_background": {"gap_change_eV": -0.072, "fermi_level_above_the_conduction_edge_eV": 0.312, "optical_mass_in_electron_masses": 0.418, "unscreened_plasma_energy_eV": 1.88}, "undoped_with_rigid_bands": {"fermi_level_above_the_conduction_edge_eV": 0.289, "optical_mass_in_electron_masses": 0.423, "unscreened_plasma_energy_eV": 1.87, "states_at_the_fermi_level_per_eV_cm3": 6e+21}}, "band_at_the_fermi_surface": {"slope_over_the_undoped_band's": 0.99, "at_each_pair_of_k_points": [0.92, 1.0, 1.0, 1.0], "with_only_the_seven_nearest_put_down_to_the_array": 0.98, "with_the_array's_own_slowing": 0.97, "weight_kept_percent": 90, "on_the_dopant_percent": 6.5, "mostly_in_its_shell": "s", "on_the_replaced_atom_when_undoped_percent": 3.5}, "scattering_potential_for_electrons_eV_ang3": 58.0}, "LAK, a meta-GGA made for gaps and bonding": {"k_mesh": "6×6×6, shifted off Γ", "spin": "It was run without spin.", "outcome": "Each dopant gives 1 free electron to the host's conduction band, or 1.1×10²¹ cm⁻³.", "undoped_gap_eV": 1.645, "gap_change_eV": 0.024, "conduction_edge": {"shift_eV": -0.085, "weight_kept_percent": 93, "on_the_dopant_percent": 6.6}, "valence_edge": {"shift_eV": -0.109, "weight_kept_percent": 97, "on_the_dopant_percent": 2.6}, "next_valleys": [{"band": "conduction", "at": "L", "from_the_edge_when_undoped_eV": 0.216, "change_eV": -0.038}, {"band": "conduction", "at": "Γ", "from_the_edge_when_undoped_eV": 0.706, "change_eV": -0.118}], "free_electrons": {"with_the_dopant": {"fermi_level_above_the_conduction_edge_eV": 0.24, "fermi_level_above_the_valence_edge_eV": 1.909, "optical_mass_in_electron_masses": 0.421, "unscreened_plasma_energy_eV": 1.87}, "undoped_in_a_uniform_background": {"gap_change_eV": -0.004, "fermi_level_above_the_conduction_edge_eV": 0.258, "optical_mass_in_electron_masses": 0.412, "unscreened_plasma_energy_eV": 1.89}, "undoped_with_rigid_bands": {"fermi_level_above_the_conduction_edge_eV": 0.259, "optical_mass_in_electron_masses": 0.411, "unscreened_plasma_energy_eV": 1.89, "states_at_the_fermi_level_per_eV_cm3": 7.8e+21}}, "band_at_the_fermi_surface": {"slope_over_the_undoped_band's": 0.98, "at_each_pair_of_k_points": [0.94, 0.98, 0.98, 0.98], "with_only_the_seven_nearest_put_down_to_the_array": 0.97, "with_the_array's_own_slowing": 0.97, "weight_kept_percent": 93, "on_the_dopant_percent": 6.2, "mostly_in_its_shell": "s", "on_the_replaced_atom_when_undoped_percent": 3.5}, "scattering_potential_for_electrons_eV_ang3": 49.0}, "agreement": "The methods agree on the number of free carriers. At the undoped lattice the gap changes by no more than 0.01 eV in HSE06, and widens in r²SCAN and LAK, and narrows in TASK. Against the rigid bands', the optical mass changes by no more than 8% in HSE06, r²SCAN, TASK and LAK."}, "run_times": ["PBEsol relaxation of a doped cell in VASP, 6 runs (64 atoms): 208 to 390 s each on 8 vCPUs (AMD EPYC, Intel Xeon).", "r²SCAN relaxation of a doped cell in VASP (64 atoms): 868 s on 16 vCPUs (Intel Xeon).", "r²SCAN relaxation of a doped cell in VASP (64 atoms): 767 s on 32 vCPUs (Intel Xeon).", "r²SCAN relaxation of a doped cell in VASP (32 atoms): 248 s on 8 vCPUs (AMD EPYC).", "r²SCAN bands of the doped cell in VASP (32 atoms): 343 s on 16 vCPUs (AMD EPYC).", "r²SCAN stress of the doped cell in VASP (32 atoms): 628 s on 8 vCPUs (Intel Xeon).", "r²SCAN stress of the undoped cell in VASP (32 atoms): 611 s on 8 vCPUs (AMD EPYC).", "r²SCAN bands of the undoped cell in VASP (32 atoms): 301 s on 16 vCPUs (AMD EPYC).", "r²SCAN bands of the undoped cell with carriers in a uniform background in VASP (32 atoms): 332 s on 16 vCPUs (Intel Xeon).", "TASK bands of the doped cell in VASP (32 atoms): 293 s on 16 vCPUs (AMD EPYC).", "TASK bands of the undoped cell in VASP (32 atoms): 313 s on 16 vCPUs (Intel Xeon).", "TASK bands of the undoped cell with carriers in a uniform background in VASP (32 atoms): 288 s on 16 vCPUs (AMD EPYC).", "LAK bands of the doped cell in VASP (32 atoms): 296 s on 16 vCPUs (AMD EPYC).", "LAK bands of the undoped cell in VASP (32 atoms): 456 s on 16 vCPUs (AMD EPYC).", "LAK bands of the undoped cell with carriers in a uniform background in VASP (32 atoms): 324 s on 16 vCPUs (Intel Xeon).", "HSE06 bands of the doped cell in VASP (32 atoms): 988 s on 16 vCPUs (AMD EPYC).", "HSE06 bands of the undoped cell in VASP (32 atoms): 445 s on 32 vCPUs (Intel Xeon).", "HSE06 bands of the undoped cell with carriers in a uniform background in VASP (32 atoms): 551 s on 32 vCPUs (AMD EPYC)."]}